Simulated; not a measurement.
{"material": "anatase TiO₂ with 1 Er for Ti and 1 interstitial H in 8 formula units, in the lowest arrangement found, stress-free", "wanted": "its permittivity, soft modes and gap, as a capacitor's dielectric", "series": ["anatase TiO₂ with 1 M for Ti and 1 interstitial H in 8 formula units, in the lowest arrangement found, stress-free: M changes", "anatase TiO₂ with n times 1 Er for Ti and 1 interstitial H, in the lowest arrangement found, stress-free: the share changes", "anatase TiO₂ with 1 Er for Ti in 8 formula units, made neutral, in the lowest arrangement found, stress-free: what makes it neutral changes"], "method": "Plane-wave PAW DFT in VASP 6.6.1 (a patched build, r10), at 0 K and without spin, in a neutral periodic cell, Ti₇ErHO₁₆. It has a cutoff of 600 eV, mostly the GW potentials, a correction for Pulay stress, and 8 k-points, moved a quarter of a step off Γ. The 4f shell of Er is held in the core. The learned potential PET-MAD relaxed all 6 distinct arrangements of the added and missing atoms. It then searched for distortions from 190 shaken starts, and PBEsol relaxed its lowest 2 minima and went on from the lowest. The arrangements had two searches, of which the second and longer favoured symmetric ones, and replaced the first only if PBEsol put it 3 meV per formula unit lower. Each functional relaxed the atoms and the lattice itself, and went on downhill wherever a vibration at Γ was unstable, alone or with a strain, whose stiffness was taken from the learned potential. So only distortions with this cell's period were tried. Force constants are by central differences: along all 72 directions in PBEsol, and along the soft and polar ones (17 in r²SCAN+rVV10 and 23 in the LDA) in the others, with PBEsol's between the rest. Optical permittivities and Born charges are by perturbation theory, which VASP doesn't have for meta-GGAs. So each permittivity that is labelled r²SCAN+rVV10 has that functional's structure and forces, but PBEsol's optical part and Born charges on that structure. For fields of 1 MV/cm, the atoms are relaxed at fixed strain under the field's forces on their zero-field Born charges, with the symmetry that the field leaves. Gaps are on a finer mesh through Γ. A hybrid's is for the r²SCAN+rVV10 structure, as PBEsol's gap there plus the hybrid's change from it on a coarse mesh. The dielectric-dependent hybrid is PBE0 with its share of exact exchange set to 1 over PBEsol's mean optical permittivity there.", "definitions": "Permittivities are relative and at fixed strain, for one domain with classical ions at 0 K, and have no part from moving walls, hopping defects or carriers. a, b and c are the conventional axes of the ideal anatase structure, as this cell deforms them. Where it shears them, values along a, b and c are along the three perpendicular directions that lie nearest to them. A mean is a third of the trace. A numerical range is for every force constant being 0.1 eV/Å² stiffer or softer, and a permittivity is given as over a value where a direction that carries a dipole is too flat to resolve. The permittivity between two fields is the change in electric displacement over the change in field, each applied to the relaxed cell. An axis's soft mode is the lowest transverse vibration that gives at least a tenth of the ions' permittivity along it, or else the one that gives most. Where several give about a tenth, a slight change in the forces can change which that is. A negative frequency is an imaginary one. A polar distortion is one that allows a polarisation which the ions on their ideal sites wouldn't, and may be only a dopant's off-centring. Shifts are from the nearest ideal sites, less the anions' mean shift. Their polarisation has no part from the electrons, and includes that of the atoms that move around a dopant or vacancy, which isn't ferroelectricity. Space groups hold within 0.012 Å, and coordinations are Hoppe's effective ones. A cell's framework is the bonds of the cations on Ti's sites, up to 1.3 times each one's mean length. The cell counts as its phase while it keeps most of the ideal framework's bonds, gains few others, and keeps roughly its shape, so it may be tilted, distorted, or rebuilt around a dopant.", "known_errors": ["Against measurements, where the first method is judged by marks that were set beforehand. In these checks alone, a cell with any polar distortion counts as having a 1/ε of 0, since none of the measured crystals is ferroelectric.", "1/ε of rutile, anatase, SnO₂ and GeO₂ at room temperature, in r²SCAN+rVV10, PBEsol and the LDA: 7 values are off by a mean 27%, 31% and 21%, or with signs −23%, −31% and −19% (mark 20%). That misses.", "1/ε of rutile, titanates and BaZrO₃ under 50 K, in r²SCAN+rVV10, PBEsol and the LDA: 6 values are off by a mean 32%, 49% and 31%, or with signs −27%, −49% and −2.7% (mark 20%). That misses.", "1/ε between undoped oxides or their axes, in r²SCAN+rVV10, PBEsol and the LDA: 20 changes are off by 23%, 24% and 26% of their mean size (mark 50%); the sign is right in 20, 20 and 20 of 20 (mark 80%). That passes. Scored again afterwards, with each polar cell's own permittivity: 20 changes are off by 24%, 26% and 26% of their mean size; the sign is right in 20, 19 and 20 of 20.", "1/ε with doping or alloying, in rutile, perovskites and MgO, where Al in rutile has only a sign, in r²SCAN+rVV10, PBEsol and the LDA: 7 changes are off by 132%, 122% and 136% of their mean size (mark 50%); the sign is right in 8, 5 and 7 of 10 (mark 80%). That misses. Scored again afterwards, with each polar cell's own permittivity: 7 changes are off by 62%, 72% and 63% of their mean size; the sign is right in 8, 6 and 7 of 10.", "SrTiO₃'s permittivity between ±1 MV/cm at room temperature, from a fit that is probably extrapolated, and which of two directions in rutile a field lowers more, in r²SCAN+rVV10, PBEsol and the LDA: 1 value is off by 39%, 54% and 17%, or with signs 39%, 54% and 17% (mark 30%); the sign is right in 1, 1 and 1 of 1 (mark 100%). That misses.", "Undoped oxides' soft modes at room temperature, in r²SCAN+rVV10, PBEsol and the LDA: 11 values are off by a mean 17%, 27% and 15%, or with signs −14%, −27% and −9% (mark 15%). That misses.", "Undoped oxides' lattice constants at room temperature, in r²SCAN+rVV10, PBEsol and the LDA: 12 values are off by a mean 0.2%, 0.3% and 1.2%, or with signs −0.2%, −0.3% and −1.2% (mark 0.5%). That passes.", "Undoped oxides' optical permittivity, which for the first method is PBEsol's on its structure, in r²SCAN+rVV10, PBEsol and the LDA: 7 values are off by a mean 15%, 16% and 15%, or with signs 15%, 16% and 15% (mark 10%). That misses.", "Undoped oxides' gaps, mostly optical ones, in HSE06, the dielectric-dependent hybrid, r²SCAN+rVV10, PBEsol and the LDA: 18 values are off by a mean 8%, 6%, 29%, 42% and 40%, or with signs −2.6%, 3.0%, −29%, −42% and −40% (mark 10%); 11 changes are off by 38%, 20%, 38%, 48% and 43% of their mean size (mark 50%); the sign is right in 10, 11, 10, 9 and 10 of 11 (mark 80%). That passes.", "A ferroelectric cell's permittivity is that of one frozen domain. So a dopant or strain that makes it more polar can lower it here, and yet raise it at room temperature, by bringing the Curie point nearer. No such permittivity has a check against measurements.", "A finer k-mesh moved a soft mode's force constant by up to 0.1 eV/Å² in rutile, anatase and SrTiO₃, which is about 3% of a permittivity of 100, and 30% of one of 1,000. Equivalent axes can differ by as much. Four cases were repeated whole on finer meshes, which moved their gaps by under 1%.", "In the first 63 repeats in Quantum ESPRESSO, with other potentials, PBEsol's 1/ε differed by a median 3%. Soft crystals differed more: KTaO₃'s permittivity was about 330 here and 2,500 there, and BaO's 109 and 75.", "A doped cell is one arrangement, and not an average over them. So the arrangement, and the cell's shape, can decide the sign of a change, and of a trend with the share.", "The learned potential slightly favours polar forms. Of the first 135 cells that were searched again from another seed, two ended lower, by 1 and 4 meV per formula unit. "], "doubts": ["Some of these results are doubtful; see the notes after them."], "static_permittivity_along_a_b_c": {"LDA": [35.5, 46.5, 23.2]}, "mean_static_permittivity": {"LDA": 35.1}, "principal_static_permittivities": {"LDA": [23.0, 35.6, 46.6]}, "optical_permittivity_along_a_b_c": {"LDA": [5.97, 6.33, 5.68]}, "soft_mode_along_a_b_c_per_cm": {"LDA": [154, 120, 354]}, "its_share_of_the_ions'_permittivity": {"LDA": [0.12, 0.26, 0.24]}, "gap_eV": {"LDA": 2.25, "HSE06": 3.75, "dielectric-dependent hybrid": 3.72}, "dielectric-dependent_hybrid's_share_of_exact_exchange": 0.168, "space_group": {"r²SCAN+rVV10": "Cm, whose arrangement is itself polar", "PBEsol": "P1, with a polar distortion", "LDA": "P1, with a polar distortion"}, "a_b_c_A": {"LDA": [3.733, 3.754, 9.965]}, "angles_deg": {"LDA": [90.4, 90.9, 90.0]}, "volume_per_formula_unit_A3": {"LDA": 34.91}, "mean_polar_shift_of_Ti_along_a_b_c_A": {"LDA": [-0.015, -0.034, 0.039]}, "polarisation_of_the_ions'_shifts_by_formal_charges_uC_per_cm2": {"LDA": 5.1}, "changes": {"from": "anatase TiO₂, stress-free", "1000 over the mean static permittivity": {"LDA": 6.1, "methods_agree_on_the_sign": "no"}, "the permittivity between fields of ±1 MV/cm along the most polarisable axis": {"LDA": -7.1, "methods_agree_on_the_sign": "no"}, "the gap, in eV": {"LDA": 0.14, "HSE06": 0.06, "dielectric-dependent hybrid": 0.22, "methods_agree_on_the_sign": "yes"}}, "notes_on_the_results": {"doubts": ["The functionals differ more than twofold on the static permittivity along b (the most polarisable axis in PBEsol).", "The cell has a polar distortion in PBEsol and the LDA but not in r²SCAN+rVV10, so their static permittivities may lie on opposite sides of a polar instability.", "In r²SCAN+rVV10, PBEsol and the LDA the cell is polar, so its permittivity may be a frozen ferroelectric's, and far from that at room temperature."]}, "run_times": ["a search with the learned potential PET-MAD (25 atoms): 211 s on 16 vCPUs (AMD EPYC).", "a search with the learned potential PET-MAD (25 atoms): 167 s on 32 vCPUs (Intel Xeon).", "PBEsol relaxation in VASP, 3 runs (25 atoms): 512 to 875 s each on 16 vCPUs (AMD EPYC).", "PBEsol forces on displaced atoms in VASP, 6 runs (25 atoms): 1,049 to 1,515 s each on 16 vCPUs (AMD EPYC, Intel Xeon).", "r²SCAN+rVV10 relaxation in VASP (25 atoms): 1,605 s on 16 vCPUs (AMD EPYC).", "PBEsol permittivity and Born charges by perturbation theory in VASP, 2 runs (25 atoms): 716 to 850 s each on 16 vCPUs (AMD EPYC, Intel Xeon).", "r²SCAN+rVV10 forces on displaced atoms in VASP, 4 runs (25 atoms): 539 to 1,344 s each on 16 vCPUs (AMD EPYC, Intel Xeon).", "r²SCAN+rVV10 relaxation under constant forces in VASP, 3 runs (25 atoms): 641 to 1,269 s each on 16 vCPUs (Intel Xeon).", "r²SCAN+rVV10 levels on a fine mesh in VASP (25 atoms): 519 s on 16 vCPUs (AMD EPYC).", "PBEsol relaxation under constant forces in VASP, 2 runs (25 atoms): 242 to 415 s each on 16 vCPUs (AMD EPYC).", "PBEsol levels on a fine mesh in VASP, 2 runs (25 atoms): 234 to 346 s each on 16 vCPUs (AMD EPYC).", "LDA relaxation in VASP (25 atoms): 458 s on 16 vCPUs (AMD EPYC).", "LDA forces on displaced atoms in VASP, 6 runs (25 atoms): 109 to 811 s each on 16 vCPUs (AMD EPYC, Intel Xeon).", "LDA permittivity and Born charges by perturbation theory in VASP (25 atoms): 642 s on 16 vCPUs (AMD EPYC).", "LDA relaxation under constant forces in VASP, 2 runs (25 atoms): 127 to 157 s each on 16 vCPUs (AMD EPYC).", "LDA levels on a fine mesh in VASP (25 atoms): 441 s on 16 vCPUs (AMD EPYC).", "HSE06 single point in VASP (25 atoms): 671 s on 32 vCPUs (Intel Xeon).", "dielectric-dependent hybrid single point in VASP (25 atoms): 690 s on 32 vCPUs (AMD EPYC)."]}